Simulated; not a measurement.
{"formula": "BaSeS2", "space_group": "P-42_1m", "property": "Pockels effect", "method": {"name": "r²SCAN perturbation theory for χ⁽²⁾, the Raman tensors and the Born charges, and r²SCAN+rVV10 finite displacements for the vibrations at Γ, in a clamped cell at 0 K and at low optical frequency", "program": "The DFT code, with our own scripts for combining those by Veithen, Gonze and Ghosez's formula", "known_error": "In our tests on ten bulk crystals with gaps over 1.5 eV in r²SCAN, a main entry was typically 16% from the measured one and 0.6 to 1.3 times it, but three or four times off against films of AlN and GaN, and other entries were rougher."}, "notes": ["r is in Voigt's notation, with x, y and z along a, b and c. Symmetry gives the entries that aren't listed, and all change sign in the inverted crystal.", "Each largest value is over all polarisations of the light and directions of the field. The field's sense, which isn't given, is the one that makes r positive, and its parts' signs follow that.", "A field E changes the refractive index n by −n³rE/2.", "A direction in square brackets is a lattice vector's.", "The remaining notes are on the crystal's structure and ground state.", "The gap in r²SCAN+rVV10 is typically 20 to 30% too narrow, by our tests."], "structure": {"cell": {"a": 7.051, "c": 4.088}, "sites": [["Ba", "2a", 0, 0, 0], ["Se", "2c", 0, 0.5, 0.1783], ["S", "4e", 0.1855, 0.6855, 0.4838]], "relaxed_in": "r²SCAN+rVV10", "starting_structure": "a calculated one from the Open Quantum Materials Database"}, "values": {"largest_r_pm_per_V": 0.94, "largest_n3r_pm_per_V": 15.2, "largest_n3r_over_the_permittivity_along_the_field_pm_per_V": 1.32, "of_the_largest_r": {"light_polarised": "along [110]", "field": "along c", "electrons_part_pm_per_V": 0.16, "ions_part_pm_per_V": 0.78, "clamped_permittivity_along_the_field": 11.6, "vibrations_that_give_most": [{"frequency_cm-1": 365, "part_pm_per_V": 1.26, "kinetic_energy": "84% on S and 16% on Se"}, {"frequency_cm-1": 193, "part_pm_per_V": -0.63, "kinetic_energy": "82% on S and 15% on Se"}]}, "r_pm_per_V": {"r63": 0.94, "r41": 0.63}, "electrons_parts_pm_per_V": {"r63": 0.16, "r41": 0.17}, "ions_parts_pm_per_V": {"r63": 0.78, "r41": 0.46}, "refractive_indices_for_light_polarised": {"across c": 2.531, "along c": 2.466}}, "ground_state": {"method": "r²SCAN+rVV10", "program": "dft", "energy_above_hull_meV_per_atom": 0, "magnetic_order": "none"}, "notes_on_the_results": {"notes": ["The electrons' response keeps r²SCAN's own gap, which is about 1.6 eV on its k-mesh, though a mesh can miss the band edges. The cell is clamped, as above its acoustic resonances, so the part that a piezoelectric strain adds is left out.", "The product n³r is largest for about the same light and field as r.", "The ratio of n³r to the clamped permittivity along the field is largest for about the same light and field as r."]}, "run_times": {"this_property": ["r²SCAN DFPT Raman tensors and χ⁽²⁾ with their ground state (8 atoms, 96 k-points, 225-point k-mesh for the density and further k-points of its own for the field's response): 65 s on 16 vCPUs (AMD EPYC).", "r²SCAN+rVV10 finite-difference Γ-point phonons with their ground state (8 atoms, 72 k-points): 24 s on 16 vCPUs (AMD EPYC).", "r²SCAN DFPT permittivity and Born charges with their ground state (8 atoms, 72 k-points, further k-points of its own for the field's response): 41 s on 4 vCPUs (AMD EPYC).", "Together these used 26 vCPU-minutes."]}}